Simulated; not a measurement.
{"formula": "NiCo5O12", "space_group": "P-1", "property": "electronic permittivity and Born charges", "method": {"name": "HSE06 perturbation theory, with the ions held, on the structure from r²SCAN+U+rVV10 (U = 2.4 eV on Ni and 2.3 eV on Co), in its magnetic order", "program": "dft", "known_error": "In our tests of HSE06 on 15 magnetic insulators, beside four in which it gave no value or didn't finish, the electronic permittivity was typically 6% from the measured one, and no crystal's mean error was much over 10%, except in two compounds of Eu, whose values were 20 and 51% too high, but no tested crystal was made of layers or chains."}, "notes": ["The indices and the reflectance, at normal incidence, hold well below the gap and above the vibrations, and the polarisability is by Clausius and Mossotti's relation. A single permittivity is a mean over directions, and the single index and the reflectance follow from the mean electronic permittivity. The principal indices are listed lowest first, and the birefringence is their spread.", "Tensors have x along a and y in the plane of a and b, and a Born tensor is that of the atom at its site's listed position, with a row for each direction of the field. An element's sites are numbered in the structure's order.", "The structure's stability wasn't tested in HSE06.", "The remaining notes are on the crystal's structure and ground state.", "The crystal's structure is within 0.1 Å of space group C2/m.", "In our tests on oxides, the gap in r²SCAN with a U missed measured ones by 0.5 eV on average, and was about as often too wide as too narrow.", "r²SCAN+U+rVV10 can choose the wrong magnetic order, or give one to a crystal that really has none.", "With a U, an order of the d orbitals can distort a crystal far more than it really does."], "caution": "Some of these results are doubtful; see the notes after them.", "values": {"electronic_permittivity": 8.36, "refractive_index": 2.89, "principal_refractive_indices": [1.827, 3.284, 3.312], "birefringence": 1.485, "reflectance_below_the_gap": 0.236, "electronic_polarisability_Å3_per_formula_unit": 30.0, "electronic_permittivity_tensor": [[10.8, -0.1, 0.01], [-0.1, 10.9, -0.01], [0.01, -0.01, 3.34]], "born_charges_e": [{"site": "Ni", "mean": 3.45, "tensor": [[4.82, -0.02, 0], [-0.02, 4.84, 0], [0.01, -0.03, 0.68]]}, {"site": "Co1", "mean": 3.9, "tensor": [[5.34, 0.1, 0.01], [0.1, 5.24, -0.01], [0.02, -0.03, 1.13]]}, {"site": "Co2", "mean": 3.96, "tensor": [[5.38, 0.01, -0.02], [0.01, 5.37, 0.03], [-0.02, 0.04, 1.14]]}, {"site": "Co3", "mean": 3.9, "tensor": [[5.34, 0.08, 0.01], [0.09, 5.24, -0.01], [0.02, -0.04, 1.13]]}, {"site": "O1", "mean": -1.94, "tensor": [[-2.65, -0.05, 0], [-0.05, -2.6, 0], [-0.01, 0.02, -0.56]]}, {"site": "O2", "mean": -1.9, "tensor": [[-2.61, -0.01, 0.03], [0.02, -2.59, 0.01], [0.04, 0.01, -0.48]]}, {"site": "O3", "mean": -1.92, "tensor": [[-2.64, 0, 0.01], [0, -2.64, -0.01], [0, -0.01, -0.49]]}, {"site": "O4", "mean": -1.9, "tensor": [[-2.59, 0.01, -0.02], [-0.02, -2.61, -0.02], [-0.03, -0.03, -0.48]]}, {"site": "O5", "mean": -1.94, "tensor": [[-2.65, -0.04, 0], [-0.04, -2.6, 0], [-0.01, 0.02, -0.58]]}, {"site": "O6", "mean": -1.94, "tensor": [[-2.65, -0.04, 0], [-0.05, -2.6, 0], [-0.01, 0.02, -0.58]]}]}, "structure": {"cell": {"a": 4.837, "b": 4.837, "c": 8.832, "alpha": 79.57, "beta": 84.75, "gamma": 60.48}, "sites": [["Ni", "1a", 0, 0, 0], ["Co", "1g", 0, 0.5, 0.5], ["Co", "2i", 0.3335, 0.3335, 0], ["Co", "2i", 0.3333, 0.8334, 0.5], ["O", "2i", 0.0002, 0.8689, 0.3927], ["O", "2i", 0.0005, 0.7025, 0.8932], ["O", "2i", 0.3302, 0.6339, 0.1076], ["O", "2i", 0.3331, 0.0351, 0.8932], ["O", "2i", 0.333, 0.4645, 0.6074], ["O", "2i", 0.3336, 0.2022, 0.3926]], "relaxed_in": "r²SCAN+U+rVV10 (U = 2.4 eV on Ni and 2.3 eV on Co)", "starting_structure": "a calculated one from the Materials Project"}, "ground_state": {"method": "r²SCAN+U+rVV10", "program": "dft", "energy_above_hull_meV_per_atom": 193, "magnetic_order": "antiferromagnetic"}, "notes_on_the_results": {"notes": ["Light that passes straight through the layers has indices of 3.284 and 3.312, which differ by 0.028.", "Where the gap without exact exchange is narrow or closed, as it is here, HSE06's electronic permittivity can be far off.", "The remaining notes are on the crystal's structure and ground state.", "The crystal's relaxation began in space group C2/m with 18 atoms in the primitive cell, and didn't keep that symmetry."]}, "run_times": {"this_property": ["HSE06 single point (36 atoms, 30 k-points, spin-polarised): 72 min on 16 vCPUs (Intel Xeon).", "HSE06 DFPT permittivity and Born charges with their ground state (36 atoms, 30 k-points, further k-points of its own for the field's response, spin-polarised): 50 min on 32 vCPUs (Intel Xeon).", "Together these used 46 vCPU-hours."]}}